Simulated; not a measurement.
{"formula": "Na3PS4", "space_group": "P-42_1c", "property": "the optical frequencies, with the atoms that move in each", "method": {"name": "lattice dynamics at Γ, starting from the crystal as relaxed in RPBE", "program": "our DFT code", "run_in": "RPBE", "as_run": ["Our DFT code calculated the vibrations at Γ by perturbation theory in RPBE, for the relaxed crystal."], "in_general": "The harmonic frequencies at the zone centre of the primitive cell are calculated in the ground state's own method and magnetic order, for a metal or an insulator. They leave out the longitudinal shift, anharmonicity and the rest of the zone, so they can't show that a crystal is stable. Against 15 or more crystals' measurements, r²SCAN's and HSE06's highest frequency was typically 2 or 3% off, more if soft. Our DFT code gives the force constants, or VASP the forces on displaced atoms, from which our own scripts take them. The scripts impose the crystal's symmetry and the acoustic sum rule, and find the modes."}, "notes": ["Our DFT code calculated the vibrations at Γ by perturbation theory in RPBE, for the relaxed crystal."], "caution": "Some of these results are doubtful; see the notes after them.", "values": {"lowest_optical_vibration_at_Γ_in_cm⁻¹": 17, "highest_vibration_at_Γ_without_the_longitudinal_shift_in_cm⁻¹": 533}, "structure": {"cell": {"a": 7.174, "c": 7.33}, "sites": [["Na", "2a", 0, 0, 0], ["Na", "4d", 0, 0.5, 0.0948], ["P", "2b", 0, 0, 0.5], ["S", "8e", 0.1471, 0.187, 0.3378]], "relaxed_in": "RPBE", "starting_structure": "a measured one from the Crystallography Open Database"}, "notes_on_the_results": {"notes": ["Optical vibrations at Γ in cm⁻¹, each with the element that has the largest share of its kinetic energy: 17 (×2, 65% Na), 58 (×2, 76% Na), 63 (98% Na), 68 (83% Na), 82 (×2, 66% S), 84 (56% S), 94 (×2, 53% S), 105 (×2, 74% S), 116 (98% S), 120 (72% S), 125 (×2, 94% Na), 136 (85% Na), 138 (×2, 84% Na), 140 (85% Na), 143 (70% Na), 146 (86% Na), 167 (×2, 71% Na), 168 (×2, 80% Na), 192 (100% S), 196 (98% S), 209 (100% S), 212 (98% S), 255 (84% S), 256 (88% S), 265 (×2, 84% S), 267 (×2, 88% S), 390 (100% S), 392 (100% S), 501 (64% P), 502 (×2, 64% P), 531 (65% P), 533 (×2, 66% P). In a polar crystal these are the transverse frequencies.", "The lowest frequency is too near zero to tell whether the crystal would distort, since for such a vibration a real one under 20 cm⁻¹ can't be told from an imaginary one.", "Each element's frequency in cm⁻¹, if one of its atoms moved in every primitive cell, all in step, with the other atoms held, as a root mean square over sites and directions: Na 122, P 428 and S 248. The root mean square of all the frequencies at Γ, with the three acoustic ones as zero, is 244 cm⁻¹."], "on_the_method": {"caveats": ["The lowest frequency is too near zero to tell whether the crystal would distort, since for such a vibration a real one under 20 cm⁻¹ can't be told from an imaginary one."]}}, "run_times": {"this_calculation": ["Our DFT code, RPBE DFPT Γ-point phonons with their ground state (16 atoms, 36 k-points): 23 s on 16 vCPUs (Intel Xeon)."]}}